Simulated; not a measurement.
{"title": "A matched pair for the selective deposition of HfO₂: HfCp₂Cl₂, with SiMe₂(NMe₂)₂ as the inhibitor, on Ru(0001) and on HfO₂", "precursor": "HfCp₂Cl₂ [dichlorobis(cyclopentadienyl)hafnium]", "inhibitor": "SiMe₂(NMe₂)₂ [bis(dimethylamino)dimethylsilane]", "co-reactant": "H₂O [water]", "series": ["Selective deposition: each precursor, after SiMe₂(NMe₂)₂ [bis(dimethylamino)dimethylsilane], on two surfaces. The first is bare Ru(0001), and the second is amorphous HfO₂ with 6.7 OH per nm²", "Selective deposition: HfCp₂Cl₂ [dichlorobis(cyclopentadienyl)hafnium], after each inhibitor, on two surfaces. The first is bare Ru(0001), and the second is amorphous HfO₂ with 6.7 OH per nm²"], "method": "Plane-wave PAW DFT, on periodic slabs. Learned potentials quenched any glass and proposed the poses and paths, and r²SCAN+rVV10 refined the lowest, so it gives the structures, bond lengths and charges. The other functionals' energies are single points on those structures, with hybrids only where the slab has a gap. A lower pose or path may exist, and only a few sorts of first reaction were searched. On a layer those were up to three sorts at what is left of the surface, and one attack on the inhibitor.", "known_errors": "Such calculations failed our test of whether they predict a measured selectivity. A kinetic rule, which we fixed beforehand, turned their energies into a call of growth on one surface, on the other, or with no selectivity. It was right for 22 of 50 published cases (44%), where always saying “no selectivity” is right for 25. Of the 25 selective cases it got 6 and had 3 backwards, and it called 9 of the other 25 selective. Where all the functionals agreed it was right for 19 of 38. On 24 further cases it got 11, as does that same guess. This tests the slabs, the energies and that rule together, and says nothing of any one energy's accuracy. The simpler comparisons of rates that are given here weren't tested themselves, and neither they nor the methods' agreement should be read as a forecast of whether or where a film grows. Each surface is one small, ideal patch, which is taken to stay as it is. A rate is that of the most reactive site that was found, however scarce, so a face with few such sites can seem as reactive as one with many. Steps, grain boundaries, dirt, later reactions, the precursor's decomposition in the gas and the growth of nuclei are left out, so a ratio of first steps' rates isn't a film's selectivity. This method's transition states missed our check against measurements: r²SCAN+rVV10 put 18 of 19, mostly of small molecules on silicon and metals, lower against the gas than experiments do, and was off by 0.38 eV on average (76% of their mean size, or 3.7 decades in a rate at 250 °C), and rev-vdW-DF2 by 0.30 eV (59%). A second check judged r²SCAN+rVV10's mean errors by pass marks that we fixed beforehand. Its measurements are mostly of small molecules, and its desorptions mostly of weakly bound ones, near 200 K. The 55 free-energy barriers to desorption from metals were 22% off, mostly too high, which passes, but is no better than guessing one value for all (rev-vdW-DF2 was 30% off, mostly too low, and misses). Without Au and Ag r²SCAN+rVV10's error is 32%, which would miss. The 31 on bare oxides and graphite were 18% off, which passes (rev-vdW-DF2 was 29% off, and misses). The 20 prefactors of desorption were 1.5 decades off, mostly too high, which only just passes, but is no better than guessing one value for all. The 16 free-energy barriers to a first reaction on metals were 26% off, mostly too low, which misses (rev-vdW-DF2 was 26% off, mostly too low, and misses). The 14 free-energy barriers to a layer's decomposition on metals were 51% off, mostly too high, which misses, and is no better than guessing one value for all (rev-vdW-DF2 was 50% off, and misses). The worst was four times too high, in a perfect layer that left its fragments no free site, and 3 more layers gave no value. The 10 chances that a precursor reacts at a collision were 4.2 decades off, too high in 8, which misses, and is no better than guessing one value for all (rev-vdW-DF2 was 4.0 decades off, too high in 8, and misses). About half of those references are our estimates from the dose that saturates a face, whereas the calculation is for its best site. The 12 chances that H₂ or CH₄ reacts at a collision with a metal were 1.6 decades off, too high in 12, which passes (rev-vdW-DF2 was 1.0 decades off, too high in 10, and passes). The 43 full layers' densities were 27% off, which misses. On metals the outcome was right for 42 of 43 molecules that react on heating, and 18 of 27 that leave whole, which misses. Another 5 of its slowest cases hadn't ended. No rate was checked for a precursor of Mo, Ru or Hf, on a native oxide, or for any precursor on a layer.", "definitions": "Energies are electronic ones, in eV, with no zero-point term. A binding energy, a top and a reaction energy count from the surface and the molecule apart, and are negative where they lie lower. A reaction's top is its highest saddle, or what stands in for one, and its products may lie higher still. Its barrier is that top above the whole molecule's bound state, as it's given. No barrier was searched between that state and the gas or a path's start, so the desorption barrier is taken as the binding's size. A reaction's values are those of the site where its path was followed, and its product may lie lower at another. A table of the fastest reaction's rates takes each method's own fastest at each temperature. But on a layer each reaction's way in from the gas was followed too, and gives the top where it's the harder step. A layer's loss counts from the intact layer, with any co-reactant apart. It's that of one of the better-held molecules, so a weaker one may go sooner, and the last ones later. A method that has no value for it is given r²SCAN+rVV10's in the fates. Those and the uptakes are a freshly dosed layer's, before any co-reactant. A star marks what is bound to the surface, and ·H a molecule or ligand that has taken up a hydrogen.", "rates": {"about": "Rates are by transition-state theory, from each named method's energies on r²SCAN+rVV10's structures, with a value for each temperature. The spread is the range of the methods' logarithms. rev-vdW-DF2 and optB88-vdW are close kin, so their agreement shows little. Gases are ideal, with their translation, rigid rotation, symmetry number and spin. Calculated vibrations are r²SCAN+rVV10's harmonic ones, of the whole molecule and of the surface's light atoms that it engages. A small imaginary one counts as real, and any under 50 cm⁻¹ is raised to that. Estimated vibrations come from a rule of ours, which turns a gas's rigid motions into soft vibrations and is fitted to calculated ones, so their prefactors are only typical ones. On 919 calculated states, most of them outside that fit, it misses the free energy's thermal part by 12% on average (about 13-fold in a rate at 280 °C), and by far more with bulky ligands, so it's shifted to match a like calculated state where there is one. For a bulky precursor that is bonded or reacting on an insulator's layer, that shift instead comes from fits of ours to how tightly its structure is held, made on about 4,000 calculated states. With each face left out in turn, they miss those states' thermal part by 5% on average (about threefold in a rate at 250 °C). They're less sure in the most crowded states, and at a top that is no saddle. On a conductor's layer the same fits are used, and are less sure, since they were made on insulators. They're corrected there by half of their mean miss on the clean face, for that precursor or else for others. Every site is taken to cover 0.2 nm², to match the calculated one, to ignore its neighbours and to trap each molecule that strikes it while it's empty. Desorption follows from that by detailed balance. “At once” marks a constant over kT/h, about 10¹³ s⁻¹, where this theory fails and no spread is given. A reaction's rate is how fast an unreacted site is converted for good, if that were its only reaction. A product can fall back until its by-product leaves, or until a further step uses it up, which is assumed to take a second. Only the time that a site spends unreacted is counted, so a rate can exceed that step's. A layer's group that leaves as a molecule counts as lost only once it's in the gas. An H atom that splits off an arriving molecule on a metal is assumed not to return. The rate includes the wait for a molecule, so it can't exceed the collisions, and methods that all reach that limit may still differ on the barrier. Tunnelling, other conformers and a weakly bound molecule's free gliding are left out, so the spread isn't the whole error. These are single steps on an ideal face, and not rates of growth.", "celsius": [150, 250, 350], "pressures_Pa": {"precursor": 10, "inhibitor": 100, "co-reactant": 100}}, "surfaces": {"Ru(0001)": {"is": "bare Ru(0001)", "work_function_eV": {"r²SCAN+rVV10": 5.15}}, "HfO₂": {"is": "amorphous HfO₂ with 6.7 OH per nm²", "note": "This is one patch of 1.2 nm² of one glass, whose sites differ from each other and from other patches'.", "slab's_band_edges_from_the_vacuum_eV": {"r²SCAN+rVV10": {"highest_filled": -5.69}, "HSE06-D3(BJ)": {"highest_filled": -6.39, "lowest_empty": -1.07}}}}, "precursor_on_the_clean_surfaces": {"HfO₂": {"cell": "1.19 nm², 105 atoms before the gas, 1×1 k-points and 540 eV", "whole_molecule": {"held_by": "1 hydrogen bond between its Cl and the face's H", "shortest_distances_Å": {"its Cl to the face's H": 2.49}, "bader_charge_of_the_bound_molecule_e": 0.0, "binding_energy_eV": {"r²SCAN+rVV10": -1.34, "rev-vdW-DF2": -1.17, "optB88-vdW": -1.5, "HSE06-D3(BJ)": -1.7, "ωB97M-V": -1.51, "spread": "0.53 eV (40%)"}, "vibrations": "calculated", "desorption": {"log10_prefactor_per_second_at_250_C": 17.6, "log10_rate_constant_per_second": {"r²SCAN+rVV10": [2.9, 5.8, 7.7], "rev-vdW-DF2": [5.0, 7.4, 9.0], "optB88-vdW": [1.0, 4.2, 6.3], "HSE06-D3(BJ)": [-1.3, 2.3, 4.8], "ωB97M-V": [0.9, 6.3]}}}, "fastest_reaction_by_r²SCAN+rVV10_at_250_C": {"equation": "O–H* + HfCp₂Cl₂ → O–Hf(C₅H₅)₂Cl* + HCl", "sort": "exchange of its Cl with the face's O–H", "lengths_at_its_top_Å": {"O–H, parting": 2.23, "H–Cl, forming": 1.3, "Hf–O, forming": 1.94}, "reaction_energy_with_the_by_product_in_the_gas_eV": {"r²SCAN+rVV10": -0.27, "rev-vdW-DF2": -0.13, "optB88-vdW": -0.38, "HSE06-D3(BJ)": -0.49, "ωB97M-V": -0.35, "spread": "0.36 eV (133%)"}, "desorption_barrier_of_the_by_product_eV": {"r²SCAN+rVV10": 0.51, "rev-vdW-DF2": 0.46, "optB88-vdW": 0.53, "HSE06-D3(BJ)": 0.53, "ωB97M-V": 0.43, "spread": "0.10 eV (20%)"}, "vibrations": "calculated", "log10_prefactor_per_second_at_250_C": 13.4}, "other_reactions": [{"equation": "HfCp₂Cl₂ → Hf(C₅H₅)₂Cl* + Cl*", "doubts": ["Some of these results are doubtful; see the notes after them."], "r²SCAN+rVV10": {"reaction_energy_eV": -1.45}, "notes_on_the_results": {"doubts": ["At 250 °C its product mostly falls back.", "Another proposed path, which might be lower, came to nothing in DFT."]}}, {"equation": "O–H* + HfCp₂Cl₂ → O–Hf(C₅H₅)Cl₂* + CpH", "r²SCAN+rVV10": {"reaction_energy_with_the_by_product_in_the_gas_eV": -1.41}}, {"equation": "HfCp₂Cl₂ → HfC₁₀H₁₀Cl* + Cl*", "doubts": ["Some of these results are doubtful; see the notes after them."], "r²SCAN+rVV10": {"reaction_energy_eV": -1.44}, "notes_on_the_results": {"doubts": ["At 250 °C its product mostly falls back.", "One of its bonds parts where no saddle was located, so its saddle is that of another stage."]}}]}}, "inhibitor_on_the_clean_surfaces": {"Ru(0001)": {"cell": "1.01 nm², 64 atoms before the gas, 3×3 k-points and 510 eV", "whole_molecule": {"held_by": "2 bonds between its N and the face's Ru", "shortest_distances_Å": {"its N to the face's Ru": 2.3}, "its_most_stretched_bond": "Si–N, by 4%", "bader_charge_of_the_bound_molecule_e": 0.05, "binding_energy_eV": {"r²SCAN+rVV10": -2.08, "rev-vdW-DF2": -1.63, "optB88-vdW": -1.66, "spread": "0.45 eV (22%)"}, "vibrations": "calculated", "desorption": {"log10_prefactor_per_second_at_250_C": 20.5, "log10_rate_constant_per_second": {"r²SCAN+rVV10": [-3.6, 1.0], "rev-vdW-DF2": [1.7, 5.3, 7.8], "optB88-vdW": [5.0, 7.5]}}}, "fastest_reaction_by_r²SCAN+rVV10_at_250_C": {"equation": "SiMe₂(NMe₂)₂ → C₆H₁₇N₂Si* + H*, by C–H scission", "doubts": ["Some of these results are doubtful; see the notes after them."], "sort": "scission of one of its C–H bonds", "lengths_at_its_top_Å": {"C–H, parting": 1.42}, "bader_charge_of_the_gas's_atoms_at_its_end_e": -0.55, "reaction_energy_eV": {"r²SCAN+rVV10": -2.75, "rev-vdW-DF2": -2.23, "optB88-vdW": -2.15, "spread": "0.60 eV (22%)"}, "vibrations": "calculated", "log10_prefactor_per_second_at_250_C": 12.3, "notes_on_the_results": {"doubts": ["Its reaction energy is that of a lower form of the product, to which no way was calculated."]}}, "other_reactions": [{"equation": "SiMe₂(NMe₂)₂ → SiMe₂(NMe₂)* + NMe₂*", "r²SCAN+rVV10": {"reaction_energy_eV": -2.41}, "notes_on_the_results": {"doubts": ["At 250 °C its product mostly falls back."]}}]}, "HfO₂": {"cell": "1.19 nm², 105 atoms before the gas, 1×1 k-points and 540 eV", "whole_molecule": {"held_by": "1 bond between its N and the face's Hf", "shortest_distances_Å": {"its N to the face's Hf": 2.64}, "its_most_stretched_bond": "Si–N, by 5%", "bader_charge_of_the_bound_molecule_e": 0.03, "binding_energy_eV": {"r²SCAN+rVV10": -1.23, "rev-vdW-DF2": -0.95, "optB88-vdW": -1.27, "HSE06-D3(BJ)": -1.35, "ωB97M-V": -1.39, "spread": "0.44 eV (36%)"}, "vibrations": "calculated", "desorption": {"log10_prefactor_per_second_at_250_C": 19.9, "log10_rate_constant_per_second": {"r²SCAN+rVV10": [6.8, 9.3, 11.0], "rev-vdW-DF2": [10.1, 12.0, "at once"], "optB88-vdW": [6.4, 9.0, 10.7], "HSE06-D3(BJ)": [5.3, 8.1, 10.0], "ωB97M-V": [5.0, 7.8, 9.7], "spread": [5.1, 4.2, null]}}}, "fastest_reaction_by_r²SCAN+rVV10_at_250_C": {"equation": "O–H* + SiMe₂(NMe₂)₂ → O–SiMe₂(NMe₂)* + HNMe₂", "sort": "exchange of its NMe₂ with the face's O–H", "lengths_at_its_top_Å": {"O–H, parting": 1.02, "H–N, forming": 1.61, "Si–O, forming": 2.42}, "reaction_energy_with_the_by_product_in_the_gas_eV": {"r²SCAN+rVV10": -1.39, "rev-vdW-DF2": -1.27, "HSE06-D3(BJ)": -1.47, "ωB97M-V": -1.35}, "desorption_barrier_of_the_by_product_eV": {"r²SCAN+rVV10": 0.76, "rev-vdW-DF2": 0.74, "optB88-vdW": 0.87, "HSE06-D3(BJ)": 0.85, "ωB97M-V": 0.75, "spread": "0.13 eV (17%)"}, "vibrations": "calculated", "log10_prefactor_per_second_at_250_C": 11.0}, "other_reactions": [{"equation": "SiMe₂(NMe₂)₂ → SiMe₂(NMe₂)* + NMe₂*", "doubts": ["Some of these results are doubtful; see the notes after them."], "r²SCAN+rVV10": {"reaction_energy_eV": -0.83}, "notes_on_the_results": {"doubts": ["At 250 °C its product mostly falls back.", "Its reaction energy is that of a lower form of the product, to which no way was calculated."]}}]}}, "inhibitor_layers": {"Ru(0001)": {"form": "a layer of SiC₆H₁₇N₂ from SiMe₂(NMe₂)₂, held by C–Ru and N–Ru bonds (SiMe₂(NMe₂)₂ → SiC₆H₁₇N₂* + ½ H₂)", "molecules_in_the_cell": 3, "molecules_per_nm2": 1.9, "height_Å": 5.5, "bonds_to_the_face": {"C–Ru": {"for_each_molecule": 1.7, "mean_Å": 2.22}, "N–Ru": {"for_each_molecule": 1.3, "mean_Å": 2.29}}, "share_of_the_face_hidden_from_above": 0.93, "widest_opening_from_above_Å": 1.3, "widest_opening_with_one_missing_Å": 5.4, "energy_of_adding_the_first_eV": {"r²SCAN+rVV10": -2.2, "rev-vdW-DF2": -1.79, "optB88-vdW": -1.77, "spread": "0.43 eV (20%)"}, "loss_by_heat": {"equation": "C₆H₁₇N₂Si* → CH₂* + C₅H₁₅N₂Si*", "doubts": ["Only the scission of one of each molecule's Si–C bonds was searched. Its other bonds may part far sooner.", "Some of these results are doubtful; see the notes after them."], "reaction_energy_eV": {"r²SCAN+rVV10": -0.59, "rev-vdW-DF2": -0.53, "optB88-vdW": -0.32, "spread": "0.27 eV (46%)"}, "vibrations": "calculated and estimated", "log10_rate_of_crossing_its_top_per_molecule_per_second": {"r²SCAN+rVV10": [10.8, 11.1, 11.4], "rev-vdW-DF2": [10.8, 11.2, 11.4], "optB88-vdW": [8.9, 9.6, 10.1], "spread": [1.9, 1.6, 1.3]}, "notes_on_the_results": {"doubts": ["By r²SCAN+rVV10 at 250 °C its product mostly falls back, so its rate of crossing is an upper limit on its decomposing by this path.", "In C₆H₁₇N₂Si* → CH₂* + C₅H₁₅N₂Si* nothing was followed to the gas. Its products were reached by no joined path, and may still lie far above their lowest places. So the molecule may decompose nearly as fast as it crosses that top.", "Its reaction energy is that of a lower form of the product, to which no way was calculated."]}}, "loss_by_H₂O": {"equation": "C₆H₁₇N₂Si* + H₂O → SiMe₂(NMe₂)₂ + OH*", "doubts": ["Some of these results are doubtful; see the notes after them."], "reaction_energy_with_the_by_product_in_the_gas_eV": {"r²SCAN+rVV10": 0.78, "rev-vdW-DF2": 0.56, "optB88-vdW": 0.63, "spread": "0.22 eV (28%)"}, "vibrations": "calculated", "log10_rate_per_molecule_per_second": {"r²SCAN+rVV10": [-0.7, -0.3], "rev-vdW-DF2": [-3.0, -2.0, -1.3], "optB88-vdW": [-2.7, -1.1]}, "notes_on_the_results": {"doubts": ["The layer is crowded, in that its weakest molecule gains 1.4 eV less than a lone one in r²SCAN+rVV10. Any one molecule's loss can relieve that, so a fast loss may only thin the layer."]}}}, "HfO₂": {"form": "a layer of SiC₄H₁₂N from SiMe₂(NMe₂)₂, held by Si–O bonds, in place of some of the face's H (SiMe₂(NMe₂)₂ + H* → SiC₄H₁₂N* + C₂H₇N)", "molecules_in_the_cell": 2, "molecules_per_nm2": 1.7, "height_Å": 3.8, "bonds_to_the_face": {"Si–O": {"for_each_molecule": 1.0, "mean_Å": 1.63}}, "hydrogen_bonds": {"the face's O–H to its N": {"for_each_molecule": 1.0, "mean_Å": 1.73}}, "share_of_the_face_hidden_from_above": 0.65, "widest_opening_from_above_Å": 3.9, "widest_opening_with_one_missing_Å": 8.4, "face's_protons_left_in_the_cell": {"O–H": 6}, "energy_of_adding_the_first_eV": {"r²SCAN+rVV10": -1.39, "rev-vdW-DF2": -1.26, "HSE06-D3(BJ)": -1.47, "ωB97M-V": -1.35}, "loss_by_heat": {"equation": "C₄H₁₂NOSi* + H* → C₄H₁₃NOSi", "note": "In r²SCAN+rVV10 its top is crossed far faster than this, and the rate is set by the escape of what leaves.", "reaction_energy_with_the_by_product_adsorbed_eV": {"r²SCAN+rVV10": 0.96, "rev-vdW-DF2": 1.02, "optB88-vdW": 0.99, "HSE06-D3(BJ)": 0.99, "ωB97M-V": 0.86, "spread": "0.16 eV (17%)"}, "reaction_energy_with_the_by_product_in_the_gas_eV": {"r²SCAN+rVV10": 2.64, "rev-vdW-DF2": 2.44, "optB88-vdW": 2.71, "HSE06-D3(BJ)": 2.67, "ωB97M-V": 2.68, "spread": "0.27 eV (10%)"}, "vibrations": "calculated", "log10_rate_per_molecule_per_second": {"r²SCAN+rVV10": [-11.4, -5.6, -1.7], "rev-vdW-DF2": [-9.0, -3.6, 0.0], "optB88-vdW": [-12.2, -6.2, -2.2], "HSE06-D3(BJ)": [-11.7, -5.9, -1.9], "ωB97M-V": [-11.9, -6.0, -2.0], "spread": [3.2, 2.6, 2.2]}}, "loss_by_H₂O": {"equation": "C₄H₁₂NOSi* + H₂O → C₄H₁₃NOSi + OH*", "note": "In r²SCAN+rVV10 its top is crossed far faster than this, and the rate is set by the escape of what leaves.", "reaction_energy_with_the_by_product_adsorbed_eV": {"r²SCAN+rVV10": -0.1, "rev-vdW-DF2": -0.01, "optB88-vdW": -0.12, "HSE06-D3(BJ)": -0.01, "ωB97M-V": -0.11, "spread": "0.11 eV (110%)"}, "reaction_energy_with_the_by_product_in_the_gas_eV": {"r²SCAN+rVV10": 0.99, "rev-vdW-DF2": 0.94, "optB88-vdW": 1.13, "HSE06-D3(BJ)": 1.14, "ωB97M-V": 1.01, "spread": "0.20 eV (20%)"}, "vibrations": "calculated", "log10_rate_per_molecule_per_second": {"r²SCAN+rVV10": [-3.0, -0.9, 0.6], "rev-vdW-DF2": [-2.5, -0.4, 0.9], "optB88-vdW": [-4.8, -2.3, -0.6], "HSE06-D3(BJ)": [-4.9, -2.4, -0.7], "ωB97M-V": [-3.3, -1.1, 0.4], "spread": [2.4, 2.0, 1.6]}}}}, "precursor_on_a_full_layer": {"Ru(0001)": {"note": "These take the layer as given, though r²SCAN+rVV10 doesn't show it to stay at 150 or 250 or 350 °C.", "cell": "1.57 nm², with 178 atoms in the slab and its layer, 2×2 k-points and a cutoff of 510 eV", "not_searched": ["The clean face's reaction HfCp₂Cl₂ → Hf(C₅H₅)Cl₂* + C₅H₅* wasn't searched here."], "whole_molecule": {"held_by": "no bond or hydrogen bond, going by distances", "shortest_distances_Å": {"its Cl to an inhibitor's H": 2.76}, "height_of_its_Hf_above_the_undisturbed_layer's_highest_heavy_atom_Å": 2.0, "bader_charge_of_the_bound_molecule_e": -0.03, "binding_energy_eV": {"r²SCAN+rVV10": -0.65, "rev-vdW-DF2": -0.57, "optB88-vdW": -0.81, "spread": "0.24 eV (37%)"}, "vibrations": "estimated", "desorption": {"log10_prefactor_per_second_at_250_C": 17.6, "log10_rate_constant_per_second": {"r²SCAN+rVV10": [11.2, 12.4, "at once"], "rev-vdW-DF2": [12.2, "at once", "at once"], "optB88-vdW": [9.4, 11.0, 12.0], "spread": [2.8, null, null]}}}, "fastest_reaction_by_r²SCAN+rVV10_at_250_C": {"equation": "HfCp₂Cl₂ → C₁₀H₉Cl₂Hf* + H*, by C–H scission", "doubts": ["Some of these results are doubtful; see the notes after them."], "sort": "scission of one of its C–H bonds", "lengths_at_its_top_Å": {"C–H, parting": 1.52}, "reaction_energy_eV": {"r²SCAN+rVV10": -0.1, "rev-vdW-DF2": 0.28, "optB88-vdW": 0.15, "spread": "0.38 eV (380%)"}, "vibrations": "estimated", "log10_prefactor_per_second_at_250_C": 11.4, "notes_on_the_results": {"doubts": ["By r²SCAN+rVV10 at 250 °C its H could return within a second, so its rate holds only if that H is carried off.", "Its saddle wasn't followed down to the reactants and the products.", "The search moved inhibitors by up to 3.2 Å across the face, and the energies include that. No barrier to those moves was calculated, so the layer may block more than this shows."]}}, "other_reactions": [{"equation": "HfCp₂Cl₂ → Hf(C₅H₅)₂Cl* + Cl*", "doubts": ["Some of these results are doubtful; see the notes after them."], "r²SCAN+rVV10": {"reaction_energy_eV": 0.26}, "notes_on_the_results": {"doubts": ["At 250 °C its product mostly falls back.", "Its saddle wasn't followed down to the reactants and the products.", "Its product has a HfC₁₀H₁₀Cl with no bond to the face or the layer. Whether that would stay wasn't calculated.", "The search moved inhibitors by up to 2.5 Å across the face, and the energies include that. No barrier to those moves was calculated, so the layer may block more than this shows.", "The single point of the reaction's top lies 0.24 eV below the run that made its structure, so the two are probably in different electronic states."]}}]}, "HfO₂": {"cell": "1.19 nm², with 139 atoms in the slab and its layer, 1×1 k-points and a cutoff of 540 eV", "not_searched": ["The clean face's reaction HfCp₂Cl₂ → HfC₁₀H₁₀Cl* + Cl* wasn't searched here.", "The clean face's reaction HfCp₂Cl₂ → Hf(C₅H₅)₂Cl* + Cl* wasn't searched here."], "whole_molecule": {"held_by": "no bond or hydrogen bond, going by distances", "shortest_distances_Å": {"its Cl to an inhibitor's H": 2.82}, "height_of_its_Hf_above_the_undisturbed_layer's_highest_heavy_atom_Å": 1.2, "bader_charge_of_the_bound_molecule_e": 0.0, "binding_energy_eV": {"r²SCAN+rVV10": -0.67, "rev-vdW-DF2": -0.61, "optB88-vdW": -0.89, "HSE06-D3(BJ)": -0.84, "ωB97M-V": -0.79, "spread": "0.28 eV (42%)"}, "vibrations": "estimated", "desorption": {"log10_prefactor_per_second_at_250_C": 17.6, "log10_rate_constant_per_second": {"r²SCAN+rVV10": [11.0, 12.3, "at once"], "rev-vdW-DF2": [11.7, 12.9, "at once"], "optB88-vdW": [8.4, 10.2, 11.4], "HSE06-D3(BJ)": [8.9, 10.6, 11.7], "ωB97M-V": [9.6, 11.2, 12.2], "spread": [3.3, 2.7, null]}}}}}, "precursor_on_a_layer_with_one_molecule_missing": {"Ru(0001)": {"note": "These take the layer as given, though r²SCAN+rVV10 doesn't show it to stay at 150 or 250 or 350 °C.", "cell": "1.57 nm², with 152 atoms in the slab and its layer, 2×2 k-points and a cutoff of 510 eV", "not_searched": ["No further reaction was searched, since in the learned potential the precursor reacts freely with the face itself."], "whole_molecule": {"held_by": "bonding of its Cl to the face's Ru", "shortest_distances_Å": {"its Cl to the face's Ru": 2.53}, "height_of_its_Hf_above_the_undisturbed_layer's_highest_heavy_atom_Å": -0.1, "bader_charge_of_the_bound_molecule_e": -0.11, "binding_energy_eV": {"r²SCAN+rVV10": -1.23, "rev-vdW-DF2": -1.04, "optB88-vdW": -1.32, "spread": "0.28 eV (23%)"}, "vibrations": "estimated", "desorption": {"log10_prefactor_per_second_at_250_C": 18.1, "log10_rate_constant_per_second": {"r²SCAN+rVV10": [6.8, 8.6], "rev-vdW-DF2": [6.3, 8.6, 10.1], "optB88-vdW": [3.0, 5.9, 7.9]}}}}, "HfO₂": {"cell": "1.19 nm², with 122 atoms in the slab and its layer, 1×1 k-points and a cutoff of 540 eV", "not_searched": ["The clean face's reaction HfCp₂Cl₂ → HfC₁₀H₁₀Cl* + Cl* wasn't searched here.", "The clean face's reaction HfCp₂Cl₂ → Hf(C₅H₅)₂Cl* + Cl* wasn't searched here."], "whole_molecule": {"held_by": "hydrogen bonding of its Cl to the face's H", "shortest_distances_Å": {"its Cl to the face's H": 2.26}, "height_of_its_Hf_above_the_undisturbed_layer's_highest_heavy_atom_Å": -1.2, "bader_charge_of_the_bound_molecule_e": 0.0, "binding_energy_eV": {"r²SCAN+rVV10": -1.31, "rev-vdW-DF2": -1.18, "optB88-vdW": -1.55, "HSE06-D3(BJ)": -1.61, "ωB97M-V": -1.46, "spread": "0.43 eV (33%)"}, "vibrations": "estimated", "desorption": {"log10_prefactor_per_second_at_250_C": 17.6, "log10_rate_constant_per_second": {"r²SCAN+rVV10": [3.3, 6.1, 7.9], "rev-vdW-DF2": [4.9, 7.4, 9.0], "optB88-vdW": [0.5, 3.8, 6.0], "HSE06-D3(BJ)": [-0.2, 3.2, 5.5], "ωB97M-V": [1.5, 4.6, 6.7], "spread": [5.1, 4.2, 3.5]}}}, "other_reactions": [{"equation": "O–[C₄H₁₂NSi]* + HfCp₂Cl₂ → O–Hf(C₅H₅)₂Cl* + [C₄H₁₂NSi]Cl, where the inhibitor's group is in square brackets", "doubts": ["Some of these results are doubtful; see the notes after them."], "r²SCAN+rVV10": {"reaction_energy_with_the_by_product_in_the_gas_eV": 0.75}, "notes_on_the_results": {"doubts": ["Its saddle wasn't followed down to the reactants and the products.", "Other bonds changed too, or an inhibitor was pushed up, and the energies include that."]}}]}}, "comparison": {"about": "These are calculated steps on ideal slabs, and no forecast of whether or where a film grows, even where the methods agree. A rule that we built on such steps called 22 of 50 published cases of selective deposition rightly (44%), where always saying “no selectivity” gets 25. What follows comes from the same states as the rates above. The precursor's uptake is how often an empty site gains it for at least a second. Where the bound molecule stays that long, every collision is assumed to count, less any that a calculated saddle before that state turns back. Otherwise it's the collisions times the chance of its likeliest reaction that leaves its central atom there. It has a range where a product can fall back or carry that atom off, or where the whole molecule, if it ignored its neighbours, would fill most sites but leaves within a second, as the further step that uses that state up takes a second or no time. Where r²SCAN+rVV10 has a by-product leave within that second, its calculated exit is the further step, and gives no range. By our own criterion the inhibitor stays where a lone molecule takes the layer's form within 100 s at 100 Pa, and then can't return to the gas within a second. A form that loses an H to a metal, or an acidic one to a bare metallic nitride's N or a metal's adsorbed O (whose hop to the metal is assumed), stays instead unless it's over 0.2 eV uphill in free energy, with that H adsorbed or gone as H₂ at 0.1 Pa, and always where we lack the H's energy. The layer is then taken to be complete, unless heat removes one of its molecules, or takes one over the top of a scission on a metal (other than a β hydrogen's), within a second, which may only thin it, and the precursor then has no rate. Nor has it where a form that wouldn't last crosses such a top, or loses one of two fragments other than H, sooner than it returns to the gas. Otherwise, where no form stays the surface is taken to be clean, though a few molecules may still break there, and where only another form does, whose layer wasn't calculated, the precursor has no rate. A layer is full by our own cut-off on what a further molecule gains, and a missing molecule's site is as it was before the inhibitor came. Further bonds, cross-links and reactions of a molecule's leftover ligands are left out, and only a few sorts of loss were searched. A form that has given off a by-product is assumed not to return, though on a hydroxylated oxide it might, by taking a neighbouring OH's proton.", "the_inhibitor's_fate": {"Ru(0001)": {"note": "These leave out a possible way of decomposing, which wasn't searched.", "r²SCAN+rVV10": ["thins or decomposes", "thins or decomposes", "thins or decomposes"], "rev-vdW-DF2": ["thins or decomposes", "thins or decomposes", "thins or decomposes"], "optB88-vdW": ["thins or decomposes", "thins or decomposes", "thins or decomposes"]}, "HfO₂": {"r²SCAN+rVV10": ["stays", "stays", "stays"], "rev-vdW-DF2": ["stays", "stays", "stays"], "optB88-vdW": ["stays", "stays", "stays"], "HSE06-D3(BJ)": ["stays", "stays", "stays"], "ωB97M-V": ["stays", "stays", "stays"]}}, "log10_of_the_precursor's_uptake_on_Ru(0001)_over_that_on_HfO₂": {"without the inhibitor": {"r²SCAN+rVV10": [0.0, 0.1, 0.4], "rev-vdW-DF2": [0.8, 1.3, 1.7], "optB88-vdW": [0.0, 0.0, 0.1], "spread": [0.8, 1.3, 1.6]}}, "at_250_C": {"the inhibitor": "By r²SCAN+rVV10, on Ru(0001) the inhibitor thins or decomposes, and on HfO₂ it stays. On Ru(0001) heat breaks up a better-held molecule of the layer in very roughly 10^-11 s (C₆H₁₇N₂Si* → CH₂* + C₅H₁₅N₂Si*, -0.6 eV), though its fragments may rejoin. What that leaves can differ from the calculated gap. On Ru(0001) H₂O removes a better-held molecule of the layer in about 10^1 s (C₆H₁₇N₂Si* + H₂O → SiMe₂(NMe₂)₂ + OH*, +0.8 eV), which may only thin it, as it's crowded. What that leaves can differ from the calculated gap. On HfO₂ H₂O removes a better-held molecule of the layer in about 10^1 s (C₄H₁₂NOSi* + H₂O → C₄H₁₃NOSi + OH*, +1.0 eV). What that leaves can differ from the calculated gap. On HfO₂ one more molecule would still lower the free energy, by about 0.7 eV, so a real layer may be denser, and may block better. On HfO₂ each of its molecules keeps a reactive group on its Si, whose further reactions are left out. The film's own surface is like HfO₂, so in this model further doses of the inhibitor would fare on the film as they do there.", "without the inhibitor": "By r²SCAN+rVV10, on Ru(0001) the precursor binds by 2.1 eV and stays, and is assumed to be taken up at every collision, which is an upper limit, as any barrier on its way in is left out. On HfO₂ the precursor is taken up by reacting (O–H* + HfCp₂Cl₂ → O–Hf(C₅H₅)₂Cl* + HCl), at about 10^4 s⁻¹. Its calculated uptake is within tenfold on the two by r²SCAN+rVV10 and optB88-vdW, but at least tenfold faster on Ru(0001) by rev-vdW-DF2. It's over 1 s⁻¹ on both by all 3 methods."}}, "run_times": {"about": "Measured hours of all the calculations that this pair draws on, most of which other records share. A card is a GPU.", "programs": ["dft", "dft", "PET-MAD-S 1.6.0", "dft-python", "simple-dftd3 1.7"], "r²SCAN+rVV10": {"core_hours": 2346.46, "card_hours": 0.62}, "rev-vdW-DF2": {"core_hours": 221.84}, "optB88-vdW": {"core_hours": 236.77}, "HSE06-D3(BJ)": {"core_hours": 79.15, "card_hours": 0.37}, "ωB97M-V": {"core_hours": 354.12, "card_hours": 0.74}, "searches, and other runs": {"core_hours": 903.22, "card_hours": 0.42}}}